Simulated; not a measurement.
{"formula": "FePdCu", "space_group": "C2/m", "property": "electric field gradients and quadrupole couplings", "method": {"name": "r²SCAN", "program": "our DFT code", "known_error": "In our tests on 74 crystals, none a known magnet or with a U, 83 quadrupole couplings lay typically 10% from the measured ones, but small ones can be far off, and in four salts with nearly degenerate d orbitals Fe's Mössbauer splittings were mostly 1.6 to 3 times too large."}, "notes": ["The gradients are for atoms at rest. Vzz is the tensor's principal value of largest size. A coupling is the size of eQVzz/h, for the isotope's tabulated quadrupole moment Q (Stone, IAEA, INDC(NDS)-0833, 2021).", "The gradient at Pd is what is left of large parts that cancel. In our repeats of gradients over 0.3 × 10²¹ V/m² that passed our other checks, our DFT code's and VASP's sizes differed by over a quarter at 3 of 36 sites of Pd and 12 of 55 of Pt.", "The gradients are those of the magnetic state, whose order, uneven filling of the orbitals or slight distortion can give a site a gradient or an asymmetry that the structure's symmetry forbids. Where it makes a site's atoms differ, the largest is given. An NQR line leaves out the hyperfine field of that order, which would split it.", "The remaining notes are on the crystal's structure and ground state.", "r²SCAN puts the magnetic metals Cr, Fe and Co too low in energy beside many of their compounds, so one that has been made can seem unstable, most of all where that element is among its competing phases.", "r²SCAN can give a metal moments that are too large, or that the real one lacks, and can choose the wrong order."], "caution": "Some of these results are doubtful; see the notes after them.", "values": {"sites": {"Fe": {"Vzz_1e21_V_per_m2": -2.9, "asymmetry": 0.34}, "Pd": {"Vzz_1e21_V_per_m2": -2.13, "asymmetry": 0.85, "isotope": "105Pd", "quadrupole_coupling_size_MHz": 34.0, "highest_NQR_line_MHz": 9.22}, "Cu": {"Vzz_1e21_V_per_m2": -2.02, "asymmetry": 0.2, "Vzz_axis": "towards a neighbouring Pd", "isotope": "63Cu", "quadrupole_coupling_size_MHz": 10.7, "highest_NQR_line_MHz": 5.4}}}, "structure": {"cell": {"a": 8.469, "b": 3.727, "c": 5.248, "beta": 110.02}, "sites": [["Fe", "4i", 0.0008, 0, 0.2581], ["Pd", "4i", 0.3315, 0, 0.9023], ["Cu", "4i", 0.3386, 0, 0.4184]], "relaxed_in": "r²SCAN", "starting_structure": "a calculated one from the Alexandria database"}, "ground_state": {"method": "r²SCAN", "program": "our DFT code", "energy_above_hull_meV_per_atom": 73, "magnetic_order": "ferromagnetic"}, "notes_on_the_results": {"notes": ["By Löwdin's projections, Cu's d orbitals hold 9.74 electrons, and dxy + dx²−y² − (dxz + dyz)/2 − dz² is −0.01, with z along the axis of Vzz. These counts move charge from anions to cations, so they compare only between sites with like neighbours, and to about 0.03 electron. A positive imbalance makes Vzz more positive, but uneven p orbitals, which aren't counted, often outweigh it.", "At Fe and Pd, a coarser mesh of k-points may change the gradient by up to a quarter, or by 0.04 × 10²¹ V/m² where it is small.", "Where the asymmetry is near 1, Vzz's sign and axis say little."]}, "run_times": {"this_property": ["Our DFT code, r²SCAN single point with electric field gradients, 2 runs (6 atoms, spin-polarised): 79 s (2,304 k-points) and 2.4 min (5,808 k-points) on 16 vCPUs (AMD EPYC).", "Our DFT code, r²SCAN single point (6 atoms, 1,280 k-points, spin-polarised): 55 s on 16 vCPUs (AMD EPYC).", "Together these used 74 vCPU-minutes."]}}